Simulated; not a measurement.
{"formula": "CsLuS2", "space_group": "R-3m", "property": "Seebeck coefficient against doping and temperature", "of": {"carriers": "holes"}, "method": {"name": "Boltzmann equation at a constant relaxation time, on HSE06's bands with spin–orbit coupling, as our own script fitted them to its levels and r²SCAN's", "program": "The DFT code and BoltzTraP2 26.3.1", "known_error": "In our only tests with gaps over 1 eV in r²SCAN, on three oxides and TiCoSb, whose gaps reach 2.2 eV, it fell short of all 14 measured coefficients, typically by a third."}, "notes": ["BoltzTraP2 interpolated the bands from 199 k-points that symmetry leaves distinct, and misses further points near the edges by about 3 meV.", "Each mass is that of one parabolic band with as many holes and the same conductivity or Seebeck coefficient.", "The values without an axis are for grains of all orientations side by side.", "While one sign of carrier conducts, the coefficient depends on how the relaxation time changes with energy, and not on its length. The second set of values has scattering in proportion to the density of states, which in doped crystals missed measurements by more, nearly always falling short, and sometimes had the wrong sign.", "Doping only moves the Fermi level in the static crystal's bands, which is crude at 10²¹ per cm³. Phonon drag and polarons are left out, and whether the crystal can be so doped or so heated isn't calculated.", "The remaining notes are on the crystal's structure and ground state.", "The gap in r²SCAN+rVV10 is typically 20 to 30% too narrow, by our tests."], "caution": "Some of these results are doubtful; see the notes after them.", "values": {"net_doping_per_cm3": [1e+18, 1e+19, 1e+20, 1e+21], "seebeck_coefficient_microvolt_per_K": {"300 K": [503, 310, 150, 53], "600 K": [630, 433, 246, 109], "900 K": [707, 510, 317, 156]}, "seebeck_coefficient_with_scattering_by_density_of_states_microvolt_per_K": {"300 K": [408, 219, 75, 4], "600 K": [531, 335, 155, 33], "900 K": [604, 407, 217, 70]}, "seebeck_coefficient_by_axis_microvolt_per_K": {"a": {"300 K": [504, 311, 150, 49], "600 K": [628, 431, 244, 102], "900 K": [702, 504, 311, 150]}, "c": {"300 K": [488, 296, 140, 106], "600 K": [661, 465, 288, 177], "900 K": [768, 570, 379, 209]}}, "conductivity_over_relaxation_time_1e18_per_ohm_m_s": {"300 K": [0.033, 0.32, 2.8, 20], "600 K": [0.025, 0.25, 2.4, 18], "900 K": [0.021, 0.21, 2.0, 17]}, "conductivity_over_relaxation_time_by_axis_1e18_per_ohm_m_s": {"a": {"300 K": [0.046, 0.45, 4.0, 28], "600 K": [0.036, 0.36, 3.4, 25], "900 K": [0.029, 0.29, 2.8, 23]}, "c": {"300 K": [0.0061, 0.059, 0.47, 4.0], "600 K": [0.0047, 0.047, 0.45, 5.0], "900 K": [0.005, 0.05, 0.5, 5.5]}}, "fermi_level_below_the_valence_band_top_eV": {"300 K": [-0.08, -0.02, 0.06, 0.22], "600 K": [-0.24, -0.12, 0.01, 0.2], "900 K": [-0.42, -0.24, -0.06, 0.17]}, "conductivity_mass_in_electron_masses": {"300 K": [0.86, 0.88, 1.0, 1.4], "600 K": [1.1, 1.1, 1.2, 1.5], "900 K": [1.3, 1.3, 1.4, 1.6]}, "seebeck_mass_in_electron_masses": {"300 K": [1.1, 1.1, 1.3, 1.8], "600 K": [1.4, 1.4, 1.5, 2.0], "900 K": [1.7, 1.8, 1.8, 2.2]}, "highest_power_factor_over_relaxation_time_1e10_W_per_m_K2_s": {"300 K": 6.8, "600 K": 22, "900 K": 42}, "doping_at_that_power_factor_per_cm3": {"300 K": 2e+20, "600 K": 1e+21, "900 K": 1e+21}, "seebeck_coefficient_at_that_power_factor_microvolt_per_K": {"300 K": 112, "600 K": 109, "900 K": 156}, "gap_of_these_bands_eV": 2.89}, "structure": {"cell": {"a": 3.97, "c": 23.994}, "sites": [["Cs", "3a", 0, 0, 0], ["Lu", "3b", 0, 0, 0.5], ["S", "6c", 0, 0, 0.2267]], "relaxed_in": "r²SCAN+rVV10", "starting_structure": "a calculated one from the Materials Project"}, "ground_state": {"method": "r²SCAN+rVV10", "program": "dft", "energy_above_hull_meV_per_atom": 0, "magnetic_order": "none"}, "notes_on_the_results": {"notes": ["The bands are r²SCAN's, corrected by a fit to HSE06's own levels at 58 k-points. Near the edges the fit misses a point that is left out of it by about 3 meV, on average.", "The bands have a gap of 2.89 eV, against a gap of 2.32 eV in r²SCAN with spin–orbit coupling.", "Within 0.3 eV of their top, the valence bands have maxima at Γ (one valley), at Γ (one valley, 0.08 eV lower) and at Γ (one valley, 0.26 eV lower).", "The highest power factor is sought among the dopings of 10¹⁷ to 10²¹ per cm³ that give the coefficient the carriers' own sign, and leave the Fermi level within 0.5 eV of the gap. At 600 and 900 K it is still rising at one of those limits."]}, "run_times": {"this_property": ["r²SCAN single point, 2 runs (4 atoms): 7 s (100 k-points) and 7 s (432 k-points) on 4 vCPUs (AMD EPYC).", "r²SCAN single point with band energies, 2 runs (4 atoms, 100 k-points): 5 s (bands at 13 k-points) and 7 s (bands at 60 k-points) on 4 vCPUs (AMD EPYC).", "r²SCAN+SOC single point with band energies, 3 runs (4 atoms, 100 k-points): from 11 s (bands at 10 k-points) to 26 s (bands at 49 k-points) on 4 vCPUs (Intel Xeon), summing to 49 s.", "r²SCAN+SOC single point with band energies (4 atoms, 100 k-points, bands at 124 k-points): 13 s on 16 vCPUs (AMD EPYC).", "Gaussian-process model of a hybrid's correction to the bands, 3 runs: 1 s each on 4 vCPUs (AMD EPYC), summing to 3 s.", "HSE06+SOC single point with band energies, 2 runs (4 atoms, 50 k-points, light settings): 44 s (bands at 20 k-points) and 56 s (bands at 28 k-points) on 16 vCPUs (AMD EPYC).", "BoltzTraP2, band interpolation and Boltzmann transport (4 atoms, 5 bands, 199 irreducible k-points): 5 s on 4 vCPUs (AMD EPYC).", "BoltzTraP2, band interpolation and search for valleys (4 atoms, 5 bands, 199 irreducible k-points): 4 s on 4 vCPUs (AMD EPYC).", "Together these used 36 vCPU-minutes."]}}